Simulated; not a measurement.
{"material": "amorphous SiO₂/largely crystalline HfO₂ with an oxide layer of 50% Sm and 50% Te", "family": "dipole layers between amorphous silica and largely crystalline hafnia", "design": {"dopant": "Sm", "codopant": "Te", "share": 50}, "added_cations_1e14_per_cm2": {"Sm": 3.63, "Te": 3.63}, "method": "Learned potentials made this structure. NEP89 quenched the two films, and PET-MAD relaxed them, and then, with every mass set to 25 u, melted the middle of the stack at 5000 K, held it at 3200 K for 4.5 ps, cooled it to 1400 K in 9 ps and then to 100 K, and relaxed it. r²SCAN in our DFT code at 500 eV (PAW, Γ point, dipole correction) then relaxed it for up to 12 steps, towards 0.12 eV/Å. Atoms tagged 0 stayed where the potentials put them, and those tagged 2 moved as one body. The undoped stacks' and crystalline oxides' values were calculated beforehand in our DFT code, with the same PAW files. A threshold shift is the vacuum step of a blank, which is the same stack with a layer of HfO₂, less this stack's. The learned potential is poor for open 4f shells, so it melted Y in place of Sm, and only the DFT relaxation tells the two apart. There Sm is trivalent, with its 4f electrons held in the core, so their levels are left out of the gap.", "check_against_measurements": "This method missed its check: for six elements, differences between mean shifts were 0.32 V off, where 0.25 was allowed and predicting no change gives 0.44. That supports a large change's direction, and not its size. The other quantities are unchecked. No measured shift was compared for Sm. No measured shift was compared for Te.", "limits": "There is no silicon channel, gate metal or fixed charge, and the layer was put at the interface by hand. The potentials have no explicit long-range electrostatics. PET-MAD's energies favour large dipoles more than r²SCAN's do, so it probably exaggerates differences between layers. The slab's free faces can set its gap. The melt's height is fixed by an assumed volume for each oxide, which the added thickness mostly repeats.", "note": "This is one small glass. Its step scatters from glass to glass by 0.6 to 1.2 V, depending on the layer, so only the mean of many is a prediction. A state's shares are as our DFT code divides it among the atoms, and another division would give other shares.", "caution": "Some of these results are doubtful; see the notes after them.", "zero_of_the_shifts": "The blank only adds HfO₂ to HfO₂, which should shift nothing, yet its vacuum step lies 0.26 ± 0.05 V from that of the stack with no layer, for an unknown cause. So the zero of these shifts is unsure by about that much, and those from the blank were mostly more negative than the measured ones.", "threshold_shift_of_all_cells_V": {"mean": -0.492, "standard_error": 0.078, "cells": 128, "mean_from_the_stack_with_no_layer": -0.228}, "r2SCAN": {"vacuum_step_hafnia_less_silica_eV": -1.36, "slab_gap_eV": 3.332, "highest_filled_state_shares": {"O": 0.96, "Si": 0.0, "Hf": 0.03, "Te": 0.0, "Sm": 0.01}, "lowest_empty_state_shares": {"O": 0.45, "Si": 0.02, "Hf": 0.0, "Te": 0.5, "Sm": 0.03}, "threshold_shift_V": -0.184, "largest_force_left_eV_per_angstrom": 0.111, "dopants": {"Sm": {"effective_coordination_number": 5.62, "oxygen_bond_angstrom": 2.352, "share_of_its_oxygens_on_Si": 0.47, "share_of_its_oxygens_on_Hf": 0.32}, "Te": {"effective_coordination_number": 3.07, "oxygen_bond_angstrom": 1.895, "share_of_its_oxygens_on_Si": 0.38, "share_of_its_oxygens_on_Hf": 0.15}}, "Si_O_Si_bridges": 42, "oxygens_on_one_Si": 13, "O_O_bonds": 0}, "structure_from_the_learned_potentials": {"cell_angstrom": [10.5, 10.5, 30.0], "elements": "O Si Si Si O O O Si O O O O O O O Si O O Si Si O O Si O O Si O O Si O Si O Si O Si O O O Si O O O O O Si Si O O O Si O O O O Si O O Si O O O O O Si O Si O Si Si Si O O O O O Hf O Hf O O Hf Hf Hf Hf Hf O O O Hf O O O O Hf O Hf O O O O O O O O O O O O O Hf O Hf Hf O Hf Hf O O O O Hf Hf O O O Hf O O Hf O Hf Hf Hf O O O Hf O O O O Hf O O Te O O O Te O O Sm O Sm O Te O Te O Sm Sm O O O O O", "tags": "1110101001101010110001001000111010000111111011110110101010000101001110101111211111112121212222212212122212221221222111112111222111222211221221211111111111111111111111", "positions_angstrom": [[7.187, 7.737, 15.624], [6.906, 9.786, 10.597], [5.421, 7.458, 12.059], [6.634, 8.382, 7.727], [5.819, 2.498, 12.477], [3.826, 2.789, 9.041], [9.778, 8.224, 15.189], [9.465, 2.589, 8.494], [0.504, 2.255, 8.03], [1.755, 1.162, 14.126], [10.188, 8.178, 11.151], [0.215, 10.23, 7.988], [6.352, 8.739, 11.692], [9.564, 5.928, 6.307], [5.883, 0.564, 10.765], [0.152, 10.073, 6.352], [10.389, 5.164, 10.761], [7.615, 4.14, 11.369], [8.408, 1.641, 6.058], [4.251, 2.934, 7.502], [5.741, 6.997, 7.728], [3.366, 4.857, 10.86], [5.97, 5.375, 7.649], [7.142, 5.053, 6.586], [6.078, 6.165, 11.371], [5.689, 0.572, 6.32], [8.088, 7.968, 7.183], [10.138, 7.206, 8.617], [0.112, 3.598, 10.892], [3.865, 7.423, 11.503], [7.206, 5.433, 10.452], [8.391, 1.663, 7.692], [3.131, 3.321, 10.391], [6.766, 9.087, 9.169], [2.854, 0.858, 6.365], [1.548, 0.157, 5.693], [4.211, 0.313, 5.65], [0.724, 0.309, 10.215], [10.229, 6.724, 10.146], [3.49, 5.279, 18.77], [6.743, 4.42, 13.849], [10.275, 6.734, 19.604], [1.535, 3.131, 10.255], [4.683, 4.481, 7.202], [8.683, 7.827, 16.278], [6.575, 0.63, 15.699], [4.3, 0.272, 12.963], [9.531, 2.634, 10.128], [3.076, 2.492, 6.44], [7.194, 3.307, 12.68], [1.545, 6.836, 10.194], [6.43, 4.784, 9.085], [8.437, 6.449, 10.229], [9.149, 4.119, 8.098], [5.734, 8.261, 15.097], [2.651, 0.53, 7.975], [0.422, 3.151, 15.171], [9.586, 7.378, 7.084], [9.504, 0.503, 5.659], [8.792, 3.213, 5.659], [6.974, 1.133, 5.469], [3.595, 2.128, 11.4], [6.045, 9.573, 6.814], [4.944, 1.322, 11.866], [5.433, 1.809, 7.356], [8.686, 4.574, 6.604], [8.493, 10.206, 10.746], [10.071, 9.883, 11.066], [2.653, 6.324, 11.233], [1.196, 0.878, 8.609], [8.31, 2.297, 13.179], [10.424, 8.464, 6.187], [8.324, 5.538, 20.651], [9.316, 2.001, 17.843], [1.351, 5.971, 17.076], [8.25, 6.868, 19.011], [10.369, 1.314, 22.716], [5.024, 6.544, 19.292], [5.032, 7.855, 20.926], [8.907, 2.866, 20.794], [3.298, 3.928, 20.348], [10.237, 4.854, 20.72], [0.122, 8.943, 20.085], [6.622, 9.226, 20.47], [6.869, 5.093, 24.104], [2.13, 8.924, 14.25], [5.121, 9.045, 24.469], [1.587, 2.696, 20.791], [5.121, 7.677, 22.998], [1.754, 5.276, 20.593], [3.365, 3.843, 22.519], [6.869, 6.561, 22.71], [10.373, 3.842, 22.522], [10.369, 5.092, 24.107], [3.367, 1.314, 22.713], [5.521, 1.476, 19.125], [5.116, 3.796, 24.469], [1.622, 9.042, 24.47], [5.41, 7.508, 13.68], [10.368, 6.562, 22.714], [8.728, 8.815, 17.602], [1.621, 3.795, 24.481], [1.618, 0.984, 24.531], [8.619, 0.988, 24.53], [1.631, 10.409, 20.303], [8.616, 6.24, 24.528], [6.876, 3.84, 22.521], [5.12, 0.986, 24.523], [5.086, 5.11, 20.717], [5.12, 2.427, 22.998], [6.877, 9.09, 22.515], [8.357, 0.352, 17.916], [1.618, 7.676, 22.996], [1.618, 6.238, 24.528], [8.62, 7.679, 22.996], [1.76, 6.549, 18.882], [5.148, 2.591, 20.845], [10.362, 4.089, 18.951], [10.356, 10.165, 12.669], [3.473, 7.906, 18.776], [10.369, 10.339, 24.102], [3.173, 9.247, 20.407], [6.71, 5.528, 18.751], [3.181, 0.216, 17.071], [3.371, 6.562, 22.714], [6.872, 10.342, 24.1], [10.371, 9.091, 22.515], [9.733, 0.127, 19.467], [6.874, 4.08, 20.342], [8.527, 8.309, 20.645], [1.618, 2.429, 23.005], [8.621, 2.431, 23.003], [3.368, 10.338, 24.1], [8.624, 3.796, 24.48], [1.244, 2.159, 17.798], [1.722, 7.856, 20.912], [3.368, 5.091, 24.105], [6.873, 1.313, 22.711], [3.77, 2.487, 18.611], [5.121, 6.239, 24.531], [8.623, 9.045, 24.472], [0.005, 2.004, 19.52], [3.368, 9.09, 22.514], [7.244, 0.41, 19.646], [6.492, 3.931, 15.669], [5.913, 9.9, 14.91], [0.254, 3.289, 12.515], [1.09, 8.526, 18.343], [2.856, 2.045, 16.953], [5.949, 2.099, 15.268], [4.84, 10.356, 20.198], [0.34, 7.704, 13.443], [6.536, 8.02, 18.894], [10.161, 4.501, 16.812], [6.734, 2.946, 18.745], [1.26, 4.33, 13.857], [8.244, 3.687, 16.012], [2.366, 10.361, 12.96], [1.861, 6.154, 12.671], [9.837, 1.387, 14.222], [2.597, 8.661, 16.629], [8.867, 6.386, 17.075], [6.274, 0.543, 17.311], [8.211, 0.553, 15.689], [4.538, 7.954, 16.11], [0.018, 5.622, 14.38]]}, "structure_after_r2SCAN": {"cell_angstrom": [10.5, 10.5, 30.0], "elements": "O Si Si Si O O O Si O O O O O O O Si O O Si Si O O Si O O Si O O Si O Si O Si O Si O O O Si O O O O O Si Si O O O Si O O O O Si O O Si O O O O O Si O Si O Si Si Si O O O O O Hf O Hf O O Hf Hf Hf Hf Hf O O O Hf O O O O Hf O Hf O O O O O O O O O O O O O Hf O Hf Hf O Hf Hf O O O O Hf Hf O O O Hf O O Hf O Hf Hf Hf O O O Hf O O O O Hf O O Te O O O Te O O Sm O Sm O Te O Te O Sm Sm O O O O O", "tags": "1110101001101010110001001000111010000111111011110110101010000101001110101111211111112121212222212212122212221221222111112111222111222211221221211111111111111111111111", "positions_angstrom": [[7.482, 7.699, 15.414], [6.95, 9.82, 10.577], [5.503, 7.471, 12.004], [6.634, 8.382, 7.727], [5.846, 2.542, 12.494], [3.826, 2.789, 9.041], [10.121, 8.132, 15.225], [9.465, 2.589, 8.494], [0.504, 2.255, 8.03], [1.913, 1.045, 14.105], [10.172, 8.195, 11.073], [0.215, 10.23, 7.988], [6.425, 8.768, 11.68], [9.564, 5.928, 6.307], [5.945, 0.612, 10.741], [0.152, 10.073, 6.352], [10.418, 5.206, 10.856], [7.657, 4.11, 11.327], [8.408, 1.641, 6.058], [4.251, 2.934, 7.502], [5.741, 6.997, 7.728], [3.477, 4.894, 10.748], [5.97, 5.375, 7.649], [7.142, 5.053, 6.586], [6.143, 6.162, 11.348], [5.689, 0.572, 6.32], [8.088, 7.968, 7.183], [10.138, 7.206, 8.617], [0.134, 3.622, 10.923], [3.968, 7.473, 11.392], [7.236, 5.404, 10.429], [8.391, 1.663, 7.692], [3.168, 3.347, 10.383], [6.766, 9.087, 9.169], [2.854, 0.858, 6.365], [1.548, 0.157, 5.693], [4.211, 0.313, 5.65], [0.755, 0.335, 10.197], [10.23, 6.726, 10.137], [3.746, 5.111, 18.665], [7.007, 4.308, 13.88], [10.553, 6.482, 19.412], [1.568, 3.202, 10.284], [4.683, 4.481, 7.202], [8.915, 7.746, 16.189], [6.761, 0.444, 15.661], [4.397, 0.272, 12.921], [9.568, 2.665, 10.129], [3.076, 2.492, 6.44], [7.298, 3.233, 12.627], [1.577, 6.853, 10.218], [6.43, 4.784, 9.085], [8.464, 6.41, 10.187], [9.149, 4.119, 8.098], [5.947, 8.123, 15.034], [2.651, 0.53, 7.975], [0.953, 3.132, 15.178], [9.586, 7.378, 7.084], [9.504, 0.503, 5.659], [8.792, 3.213, 5.659], [6.974, 1.133, 5.469], [3.644, 2.164, 11.401], [6.045, 9.573, 6.814], [5.006, 1.359, 11.85], [5.433, 1.809, 7.356], [8.686, 4.574, 6.604], [8.533, 10.241, 10.705], [10.101, 9.903, 11.042], [2.775, 6.345, 11.16], [1.196, 0.878, 8.609], [8.385, 2.143, 12.994], [10.424, 8.464, 6.187], [8.641, 5.309, 20.472], [9.592, 1.829, 17.784], [1.773, 6.112, 16.939], [8.513, 6.703, 18.901], [10.671, 1.149, 22.587], [5.299, 6.392, 19.167], [5.32, 7.693, 20.807], [9.265, 2.714, 20.623], [3.573, 3.775, 20.234], [10.548, 4.571, 20.535], [0.351, 8.782, 20.017], [6.879, 9.069, 20.354], [7.171, 4.928, 23.975], [2.34, 8.832, 14.047], [5.423, 8.88, 24.34], [1.908, 2.525, 20.688], [5.423, 7.512, 22.869], [2.058, 5.121, 20.558], [3.667, 3.678, 22.39], [7.171, 6.396, 22.581], [10.675, 3.677, 22.392], [10.671, 4.927, 23.978], [3.669, 1.148, 22.584], [5.743, 1.311, 19.013], [5.418, 3.631, 24.34], [1.924, 8.877, 24.341], [5.516, 7.433, 13.617], [10.67, 6.396, 22.585], [8.958, 8.655, 17.558], [1.923, 3.63, 24.352], [1.92, 0.82, 24.402], [8.921, 0.823, 24.401], [1.84, 10.304, 20.258], [8.918, 6.075, 24.399], [7.178, 3.676, 22.392], [5.422, 0.821, 24.394], [5.378, 4.954, 20.583], [5.422, 2.262, 22.868], [7.179, 8.925, 22.386], [8.597, 0.219, 17.86], [1.921, 7.512, 22.867], [1.92, 6.073, 24.399], [8.922, 7.514, 22.867], [2.077, 6.428, 18.871], [5.442, 2.437, 20.714], [10.973, 3.81, 18.779], [10.452, 10.143, 12.624], [3.742, 7.75, 18.72], [10.671, 10.174, 23.972], [3.403, 9.133, 20.284], [6.986, 5.36, 18.619], [3.633, -0.06, 16.852], [3.673, 6.397, 22.585], [7.174, 10.177, 23.971], [10.673, 8.926, 22.385], [9.945, -0.071, 19.405], [7.152, 3.906, 20.189], [8.8, 8.099, 20.539], [1.92, 2.264, 22.876], [8.923, 2.266, 22.874], [3.67, 10.173, 23.971], [8.926, 3.631, 24.351], [1.53, 1.407, 17.659], [1.997, 7.696, 20.792], [3.67, 4.926, 23.976], [7.175, 1.148, 22.582], [3.973, 2.268, 18.458], [5.423, 6.074, 24.402], [8.925, 8.88, 24.342], [0.425, 1.7, 19.38], [3.67, 8.925, 22.384], [7.478, 0.279, 19.582], [6.987, 3.711, 15.675], [6.033, 9.771, 14.854], [0.316, 3.291, 12.546], [1.371, 8.428, 18.338], [3.108, 1.701, 16.797], [6.25, 1.968, 15.254], [5.09, 10.188, 20.088], [0.475, 7.629, 13.304], [6.801, 7.86, 18.788], [10.558, 4.55, 16.694], [6.977, 2.776, 18.574], [1.586, 4.248, 13.732], [8.765, 3.322, 15.678], [2.492, 10.329, 12.859], [2.115, 6.105, 12.642], [9.968, 1.462, 14.286], [2.756, 8.332, 16.439], [9.026, 6.254, 16.913], [6.485, 0.352, 17.265], [8.391, 0.337, 15.649], [4.857, 7.677, 16.108], [0.35, 5.503, 14.348]]}, "notes_on_the_results": {"known_limit": "Where our DFT code holds a lanthanide's 4f shell in the core, it uses pslibrary's PAW files with an added f projector. That projector was set by agreement with VASP, so a repeat in VASP isn't wholly independent. "}, "run_times": ["melt and quench of 2 cells with the learned potential PET-MAD, 64 runs (166 atoms): 2,149 to 7,914 s each on 4 vCPUs (AMD EPYC, Intel Xeon).", "r²SCAN relaxation in our DFT code, 128 runs (166 atoms): 129 to 959 s each on 16 vCPUs (AMD EPYC, Intel Xeon).", "HSE06 single point in our DFT code, 4 runs (166 atoms): 522 to 1,186 s each on 16 vCPUs (AMD EPYC, Intel Xeon)."]}